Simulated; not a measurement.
{"material": "monolayer ZrS₃ on RuO₂(110)", "family": "contacts to monolayer semiconductors", "design": {"channel": "ZrS3", "contact": "RuO2", "face": null}, "system": "monolayer ZrS₃ on RuO₂(110)", "channel": "ZrS₃", "contact": "RuO₂", "contact_structure": "rutile", "contact_face": "(110)", "method": "One unstrained sheet on a slab of the contact, relaxed in r²SCAN+rVV10 by our DFT code, with 0.1 eV of Gaussian smearing, from a structure that the learned potential PET-MAD had chosen and relaxed. The free sheet's HSE06 band edges, with spin–orbit shifts from r²SCAN in VASP, are placed by the electrostatic potential at the sheet's innermost atoms. The values are the cells' weighted mean.", "check_against_measurements": {"summary": "Against published spectra of 18 monolayers on clean conductors (such as those of Bruix et al.), hole barriers were 0.20 eV off (root mean square, and 0.64 at worst), and the change from one channel to another 0.13 eV off, while three monolayer transistors' electron barriers (Xing et al. and Liu et al.) were 0.16 to 0.63 eV under the calculated ones. The change from one contact to another is much less sure: in those spectra it was 0.23 eV off, no better than predicting no change (0.20), and in devices, mostly of thicker flakes that were calculated as one sheet, it was 0.34 eV off against 0.42, a gain that rests on one laboratory's series, with only 5 of 14 large calculated changes measured at half their size or more. One more measured contact gave no result, as its relaxation didn't settle. A later comparison, with one spectrum each of MoSSe, WSSe, PtTe₂, phosphorene, arsenene and PbI₂ (such as that of Sakano et al.), was worse: their hole barriers were 0.38 eV off (0.73 for phosphorene), and a change of channel 0.41 eV, against 0.73 for predicting none. Beyond those, only the dichalcogenides of Mo and W, PtSe₂, InSe and GaSe were compared. The other properties, the metallic compounds and most of the other contacts weren't.", "properties": {"electron barrier": {"bar": "missed, with an error of 0.23 eV in a change of contact in spectra, against 0.20 for predicting no change, though it met the bar in devices and, over all the spectra, for a change of channel", "least_change_taken_as_resolved": "0.45 eV"}, "hole barrier": {"bar": "missed, with an error of 0.23 eV in a change of contact in spectra, against 0.20 for predicting no change, though it met the bar in devices and, over all the spectra, for a change of channel", "least_change_taken_as_resolved": "0.45 eV"}}, "failed": {"a barrier's change between two contacts, against spectra": "an error in a change of 0.23 eV, against a bar of 0.40 and 0.20 for predicting no change, though it beat that against devices"}}, "limits": "This is an ideal, clean and static contact to an undoped sheet, unlike a metal that is evaporated straight onto one. The free sheet's edges are moved rigidly, which leaves out the contact's screening of the gap and the mixing of their states. Barriers read from transistors can be far lower. Only pure Fe, Co and Ni have spin, and no charge density wave is looked for, though a contact's free top layer can relax into one. The sheet can shift one thin slab's work function by up to about 0.3 eV.", "definitions": "The electron barrier is the sheet's conduction edge less the Fermi level, and the hole barrier the Fermi level less its valence edge. The spacing is between the two facing planes of atoms. The work of separation parts the two without letting either relax.", "free_sheet": {"structure": "ZrSe₃ type", "lattice_A": [3.635, 5.155], "ionisation_energy_eV": 6.634, "electron_affinity_eV": 4.61}, "values": {"electron_barrier_eV": 0.808, "hole_barrier_eV": 1.216, "work_function_of_slab_underside_eV": 5.441, "vacuum_level_change_on_adding_sheet_eV": -0.029, "rigid_work_of_separation_J_per_m2": 0.35, "spacing_between_outer_planes_A": 2.43}, "cells": [{"contact_thickness": "9 planes", "contact_strains": [-0.0012, -0.0434], "area_A2": 56.21, "weight": 0.5, "values": {"electron_barrier_eV": 0.799, "hole_barrier_eV": 1.224, "work_function_of_slab_underside_eV": 5.431, "vacuum_level_change_on_adding_sheet_eV": -0.028, "rigid_work_of_separation_J_per_m2": 0.349, "spacing_between_outer_planes_A": 2.426}, "largest_force_eV_per_A": 0.017, "structure_from_learned_potential": {"cell_A": [[3.635, 5.155, 0.0], [-7.269, 5.155, 0.0], [0.0, 0.0, 31.31]], "symbols": ["Zr", "Zr", "S", "S", "S", "S", "S", "S", "Zr", "Zr", "S", "S", "S", "S", "S", "S", "Zr", "Zr", "S", "S", "S", "S", "S", "S", "O", "O", "O", "O", "O", "O", "O", "O", "O", "Ru", "Ru", "Ru", "Ru", "Ru", "Ru", "O", "O", "O", "O", "O", "O", "O", "O", "O", "O", "O", "O", "Ru", "Ru", "Ru", "Ru", "Ru", "Ru", "O", "O", "O", "O", "O", "O", "O", "O", "O", "O", "O", "O", "Ru", "Ru", "Ru", "Ru", "Ru", "Ru", "O", "O", "O"], "positions_A": [[-5.732, 11.595, 22.726], [-3.915, 14.176, 19.936], [-5.727, 13.154, 18.386], [-3.919, 12.621, 24.306], [-5.744, 15.216, 18.345], [-3.912, 15.715, 24.304], [-5.72, 14.178, 21.812], [-3.915, 16.748, 20.859], [-2.1, 6.441, 22.735], [-0.279, 9.011, 19.966], [-2.12, 7.996, 18.399], [-0.279, 7.469, 24.305], [-2.076, 10.058, 18.453], [-0.282, 10.557, 24.306], [-2.105, 9.012, 21.819], [-0.282, 11.594, 20.861], [-2.1, 11.59, 22.73], [-0.291, 14.174, 19.947], [-2.093, 13.165, 18.273], [-0.287, 12.621, 24.31], [-2.117, 15.229, 18.391], [-0.285, 15.711, 24.301], [-2.104, 14.163, 21.804], [-0.281, 16.751, 20.853], [-0.019, -0.024, 16.057], [-2.43, 1.665, 15.781], [-4.832, 3.5, 15.784], [-3.545, 7.878, 14.727], [1.331, 4.424, 14.71], [-1.122, 6.15, 14.67], [-4.97, 5.886, 14.718], [-0.089, 2.424, 14.725], [-2.515, 4.153, 14.66], [-6.14, 4.35, 14.752], [-1.137, 0.806, 14.742], [-3.637, 2.576, 14.632], [1.817, 2.578, 14.53], [-0.596, 4.292, 14.541], [-3.04, 6.011, 14.54], [0.0, 0.0, 13.347], [-2.423, 1.718, 13.347], [-4.846, 3.436, 13.347], [1.817, 2.577, 12.668], [-0.606, 4.296, 12.668], [-3.029, 6.014, 12.668], [-5.35, 5.299, 11.39], [-0.504, 1.862, 11.39], [-2.927, 3.58, 11.39], [-3.13, 8.448, 11.39], [1.716, 5.011, 11.39], [-0.707, 6.729, 11.39], [-4.24, 6.873, 11.39], [0.606, 3.436, 11.39], [-1.817, 5.155, 11.39], [0.0, 0.0, 11.39], [-2.423, 1.718, 11.39], [-4.846, 3.436, 11.39], [1.817, 2.577, 10.083], [-0.606, 4.296, 10.083], [-3.029, 6.014, 10.083], [0.0, 0.0, 9.468], [-2.423, 1.718, 9.468], [-4.846, 3.436, 9.468], [-3.533, 7.876, 8.092], [1.313, 4.44, 8.092], [-1.11, 6.158, 8.092], [-4.948, 5.87, 8.092], [-0.102, 2.434, 8.092], [-2.524, 4.152, 8.092], [-6.058, 4.296, 8.166], [-1.212, 0.859, 8.166], [-3.635, 2.577, 8.166], [1.817, 2.577, 8.166], [-0.606, 4.296, 8.166], [-3.029, 6.014, 8.166], [0.0, 0.0, 7.0], [-2.423, 1.718, 7.0], [-4.846, 3.436, 7.0]]}, "structure_after_dft": {"cell_A": [[3.635, 5.155, 0.0], [-7.269, 5.155, 0.0], [0.0, 0.0, 31.31]], "symbols": ["Zr", "Zr", "S", "S", "S", "S", "S", "S", "Zr", "Zr", "S", "S", "S", "S", "S", "S", "Zr", "Zr", "S", "S", "S", "S", "S", "S", "O", "O", "O", "O", "O", "O", "O", "O", "O", "Ru", "Ru", "Ru", "Ru", "Ru", "Ru", "O", "O", "O", "O", "O", "O", "O", "O", "O", "O", "O", "O", "Ru", "Ru", "Ru", "Ru", "Ru", "Ru", "O", "O", "O", "O", "O", "O", "O", "O", "O", "O", "O", "O", "Ru", "Ru", "Ru", "Ru", "Ru", "Ru", "O", "O", "O"], "positions_A": [[-5.561, 11.636, 22.639], [-3.746, 14.21, 19.868], [-5.574, 13.162, 18.364], [-3.75, 12.67, 24.218], [-5.558, 15.231, 18.236], [-3.738, 15.76, 24.222], [-5.544, 14.226, 21.758], [-3.752, 16.787, 20.785], [-1.928, 6.487, 22.66], [-0.107, 9.058, 19.914], [-1.936, 8.028, 18.378], [-0.102, 7.52, 24.215], [-1.887, 10.096, 18.389], [-0.11, 10.601, 24.226], [-1.935, 9.06, 21.772], [-0.11, 11.64, 20.784], [-1.927, 11.633, 22.656], [-0.112, 14.216, 19.884], [-1.925, 13.232, 18.16], [-0.113, 12.672, 24.229], [-1.938, 15.291, 18.379], [-0.116, 15.754, 24.216], [-1.935, 14.2, 21.746], [-0.102, 16.793, 20.776], [-0.012, -0.012, 16.116], [-2.412, 1.675, 15.78], [-4.85, 3.48, 15.778], [-3.538, 7.887, 14.7], [1.33, 4.434, 14.697], [-1.116, 6.151, 14.664], [-4.966, 5.878, 14.7], [-0.097, 2.421, 14.706], [-2.519, 4.157, 14.663], [-6.149, 4.363, 14.754], [-1.116, 0.79, 14.764], [-3.634, 2.575, 14.668], [1.817, 2.579, 14.54], [-0.597, 4.291, 14.552], [-3.038, 6.018, 14.552], [0.0, 0.0, 13.368], [-2.423, 1.718, 13.368], [-4.846, 3.436, 13.368], [1.817, 2.577, 12.683], [-0.606, 4.296, 12.683], [-3.029, 6.014, 12.683], [-5.35, 5.299, 11.426], [-0.504, 1.862, 11.426], [-2.927, 3.58, 11.426], [-3.13, 8.448, 11.426], [1.716, 5.011, 11.426], [-0.707, 6.729, 11.426], [-4.24, 6.873, 11.417], [0.606, 3.436, 11.417], [-1.817, 5.155, 11.417], [0.0, 0.0, 11.417], [-2.423, 1.718, 11.417], [-4.846, 3.436, 11.417], [1.817, 2.577, 10.116], [-0.606, 4.296, 10.116], [-3.029, 6.014, 10.116], [0.0, 0.0, 9.529], [-2.423, 1.718, 9.529], [-4.846, 3.436, 9.529], [-3.533, 7.876, 8.13], [1.313, 4.44, 8.13], [-1.11, 6.158, 8.13], [-4.948, 5.87, 8.13], [-0.102, 2.434, 8.13], [-2.524, 4.152, 8.13], [-6.058, 4.296, 8.209], [-1.212, 0.859, 8.209], [-3.635, 2.577, 8.209], [1.817, 2.577, 8.209], [-0.606, 4.296, 8.209], [-3.029, 6.014, 8.209], [0.0, 0.0, 7.064], [-2.423, 1.718, 7.064], [-4.846, 3.436, 7.064]]}}, {"contact_thickness": "12 planes", "contact_strains": [-0.0012, -0.0434], "area_A2": 56.21, "weight": 0.5, "values": {"electron_barrier_eV": 0.816, "hole_barrier_eV": 1.207, "work_function_of_slab_underside_eV": 5.451, "vacuum_level_change_on_adding_sheet_eV": -0.031, "rigid_work_of_separation_J_per_m2": 0.351, "spacing_between_outer_planes_A": 2.433}, "largest_force_eV_per_A": 0.031, "structure_from_learned_potential": {"cell_A": [[3.635, 5.155, 0.0], [-7.269, 5.155, 0.0], [0.0, 0.0, 34.535]], "symbols": ["Zr", "Zr", "S", "S", "S", "S", "S", "S", "Zr", "Zr", "S", "S", "S", "S", "S", "S", "Zr", "Zr", "S", "S", "S", "S", "S", "S", "O", "O", "O", "O", "O", "O", "O", "O", "O", "Ru", "Ru", "Ru", "Ru", "Ru", "Ru", "O", "O", "O", "O", "O", "O", "O", "O", "O", "O", "O", "O", "Ru", "Ru", "Ru", "Ru", "Ru", "Ru", "O", "O", "O", "O", "O", "O", "O", "O", "O", "O", "O", "O", "Ru", "Ru", "Ru", "Ru", "Ru", "Ru", "O", "O", "O", "O", "O", "O", "O", "O", "O", "O", "O", "O", "Ru", "Ru", "Ru", "Ru", "Ru", "Ru", "O", "O", "O"], "positions_A": [[-5.73, 11.595, 25.952], [-3.914, 14.176, 23.161], [-5.725, 13.153, 21.612], [-3.917, 12.622, 27.531], [-5.742, 15.216, 21.569], [-3.91, 15.716, 27.53], [-5.718, 14.179, 25.037], [-3.913, 16.748, 24.085], [-2.098, 6.441, 25.961], [-0.277, 9.011, 23.192], [-2.118, 7.996, 21.625], [-0.278, 7.47, 27.53], [-2.074, 10.058, 21.679], [-0.282, 10.558, 27.532], [-2.104, 9.012, 25.044], [-0.281, 11.594, 24.086], [-2.098, 11.591, 25.956], [-0.29, 14.174, 23.172], [-2.092, 13.166, 21.497], [-0.285, 12.622, 27.535], [-2.117, 15.23, 21.616], [-0.283, 15.712, 27.527], [-2.102, 14.163, 25.029], [-0.28, 16.75, 24.078], [-0.018, -0.023, 19.281], [-2.43, 1.665, 19.007], [-4.834, 3.499, 19.009], [-3.545, 7.877, 17.954], [1.33, 4.424, 17.938], [-1.122, 6.15, 17.898], [-4.97, 5.886, 17.945], [-0.089, 2.425, 17.952], [-2.516, 4.153, 17.888], [-6.14, 4.35, 17.977], [-1.138, 0.806, 17.967], [-3.638, 2.576, 17.857], [1.816, 2.578, 17.759], [-0.597, 4.292, 17.769], [-3.04, 6.011, 17.769], [0.0, 0.0, 16.571], [-2.423, 1.718, 16.571], [-4.846, 3.436, 16.571], [1.817, 2.577, 15.897], [-0.606, 4.296, 15.897], [-3.029, 6.014, 15.897], [-5.35, 5.299, 14.616], [-0.504, 1.862, 14.616], [-2.927, 3.58, 14.616], [-3.13, 8.448, 14.616], [1.716, 5.011, 14.616], [-0.707, 6.729, 14.616], [-4.24, 6.873, 14.622], [0.606, 3.436, 14.622], [-1.817, 5.155, 14.622], [0.0, 0.0, 14.622], [-2.423, 1.718, 14.622], [-4.846, 3.436, 14.622], [1.817, 2.577, 13.337], [-0.606, 4.296, 13.337], [-3.029, 6.014, 13.337], [0.0, 0.0, 12.673], [-2.423, 1.718, 12.673], [-4.846, 3.436, 12.673], [-3.533, 7.876, 11.394], [1.313, 4.44, 11.394], [-1.11, 6.158, 11.394], [-4.948, 5.87, 11.394], [-0.102, 2.434, 11.394], [-2.524, 4.152, 11.394], [-6.058, 4.296, 11.388], [-1.212, 0.859, 11.388], [-3.635, 2.577, 11.388], [1.817, 2.577, 11.388], [-0.606, 4.296, 11.388], [-3.029, 6.014, 11.388], [0.0, 0.0, 10.086], [-2.423, 1.718, 10.086], [-4.846, 3.436, 10.086], [1.817, 2.577, 9.467], [-0.606, 4.296, 9.467], [-3.029, 6.014, 9.467], [-5.35, 5.299, 8.093], [-0.504, 1.862, 8.093], [-2.927, 3.58, 8.093], [-3.13, 8.448, 8.093], [1.716, 5.011, 8.093], [-0.707, 6.729, 8.093], [-4.24, 6.873, 8.167], [0.606, 3.436, 8.167], [-1.817, 5.155, 8.167], [0.0, 0.0, 8.167], [-2.423, 1.718, 8.167], [-4.846, 3.436, 8.167], [1.817, 2.577, 7.0], [-0.606, 4.296, 7.0], [-3.029, 6.014, 7.0]]}, "structure_after_dft": {"cell_A": [[3.635, 5.155, 0.0], [-7.269, 5.155, 0.0], [0.0, 0.0, 34.535]], "symbols": ["Zr", "Zr", "S", "S", "S", "S", "S", "S", "Zr", "Zr", "S", "S", "S", "S", "S", "S", "Zr", "Zr", "S", "S", "S", "S", "S", "S", "O", "O", "O", "O", "O", "O", "O", "O", "O", "Ru", "Ru", "Ru", "Ru", "Ru", "Ru", "O", "O", "O", "O", "O", "O", "O", "O", "O", "O", "O", "O", "Ru", "Ru", "Ru", "Ru", "Ru", "Ru", "O", "O", "O", "O", "O", "O", "O", "O", "O", "O", "O", "O", "Ru", "Ru", "Ru", "Ru", "Ru", "Ru", "O", "O", "O", "O", "O", "O", "O", "O", "O", "O", "O", "O", "Ru", "Ru", "Ru", "Ru", "Ru", "Ru", "O", "O", "O"], "positions_A": [[-5.643, 11.617, 25.856], [-3.827, 14.192, 23.084], [-5.656, 13.144, 21.583], [-3.833, 12.651, 27.434], [-5.641, 15.212, 21.454], [-3.82, 15.741, 27.439], [-5.624, 14.207, 24.975], [-3.834, 16.768, 24.001], [-2.011, 6.467, 25.877], [-0.188, 9.038, 23.132], [-2.019, 8.015, 21.584], [-0.184, 7.501, 27.432], [-1.965, 10.081, 21.612], [-0.193, 10.582, 27.443], [-2.018, 9.04, 24.988], [-0.191, 11.621, 24.001], [-2.009, 11.614, 25.872], [-0.194, 14.198, 23.1], [-2.006, 13.209, 21.383], [-0.197, 12.652, 27.446], [-2.016, 15.27, 21.585], [-0.198, 15.735, 27.432], [-2.017, 14.182, 24.961], [-0.185, 16.775, 23.992], [-0.02, -0.018, 19.326], [-2.411, 1.675, 18.986], [-4.85, 3.481, 18.99], [-3.54, 7.884, 17.911], [1.328, 4.43, 17.906], [-1.117, 6.15, 17.872], [-4.967, 5.879, 17.911], [-0.095, 2.422, 17.915], [-2.52, 4.156, 17.869], [-6.151, 4.362, 17.962], [-1.115, 0.788, 17.97], [-3.635, 2.575, 17.872], [1.816, 2.577, 17.747], [-0.599, 4.29, 17.76], [-3.039, 6.017, 17.762], [0.0, 0.0, 16.573], [-2.423, 1.718, 16.573], [-4.846, 3.436, 16.573], [1.817, 2.577, 15.899], [-0.606, 4.296, 15.899], [-3.029, 6.014, 15.899], [-5.35, 5.299, 14.629], [-0.504, 1.862, 14.629], [-2.927, 3.58, 14.629], [-3.13, 8.448, 14.629], [1.716, 5.011, 14.629], [-0.707, 6.729, 14.629], [-4.24, 6.873, 14.626], [0.606, 3.436, 14.626], [-1.817, 5.155, 14.626], [0.0, 0.0, 14.626], [-2.423, 1.718, 14.626], [-4.846, 3.436, 14.626], [1.817, 2.577, 13.35], [-0.606, 4.296, 13.35], [-3.029, 6.014, 13.35], [0.0, 0.0, 12.689], [-2.423, 1.718, 12.689], [-4.846, 3.436, 12.689], [-3.533, 7.876, 11.416], [1.313, 4.44, 11.416], [-1.11, 6.158, 11.416], [-4.948, 5.87, 11.416], [-0.102, 2.434, 11.416], [-2.524, 4.152, 11.416], [-6.058, 4.296, 11.408], [-1.212, 0.859, 11.408], [-3.635, 2.577, 11.408], [1.817, 2.577, 11.408], [-0.606, 4.296, 11.408], [-3.029, 6.014, 11.408], [0.0, 0.0, 10.102], [-2.423, 1.718, 10.102], [-4.846, 3.436, 10.102], [1.817, 2.577, 9.512], [-0.606, 4.296, 9.512], [-3.029, 6.014, 9.512], [-5.35, 5.299, 8.119], [-0.504, 1.862, 8.119], [-2.927, 3.58, 8.119], [-3.13, 8.448, 8.119], [1.716, 5.011, 8.119], [-0.707, 6.729, 8.119], [-4.24, 6.873, 8.201], [0.606, 3.436, 8.201], [-1.817, 5.155, 8.201], [0.0, 0.0, 8.201], [-2.423, 1.718, 8.201], [-4.846, 3.436, 8.201], [1.817, 2.577, 7.053], [-0.606, 4.296, 7.053], [-3.029, 6.014, 7.053]]}}], "run_times": ["starting structure from the learned potential PET-MAD, 2 runs (78 to 96 atoms): 88 to 95 s each on 16 vCPUs (AMD EPYC).", "r²SCAN+rVV10 relaxation in our DFT code (78 atoms): 703 s on 16 vCPUs (AMD EPYC).", "r²SCAN+rVV10 single point in our DFT code, 2 runs (78 to 96 atoms): 75 to 109 s each on 60 vCPUs (AMD EPYC).", "r²SCAN+rVV10 single points on the whole and its two parts in our DFT code (78 atoms): 161 s on 16 vCPUs (AMD EPYC).", "r²SCAN+rVV10 relaxation in our DFT code (96 atoms): 239 s on 60 vCPUs (AMD EPYC).", "r²SCAN+rVV10 single points on the whole and its two parts in our DFT code (96 atoms): 85 s on 60 vCPUs (AMD EPYC)."]}